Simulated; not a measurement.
{"formula": "Mg3Pd4Zn", "space_group": "I4/mmm", "property": "relaxed structure and formation energy", "method": {"name": "r²SCAN", "program": "dft", "known_error": "On alloys and other crystals with few anions or none in our tests, it missed measured formation enthalpies by 0.05 eV per atom and volumes by 1.5% on average. Its competing phases and elements may have used any of our builds. Put on one zero, their energies agreed within 0.13 meV per atom in nine of ten, but about one magnetic run in fifty ended in another state."}, "notes": ["A learned potential took the relaxation's first steps, and DFT finished it. No distortion of lower symmetry was looked for, except any that an order of spins or orbitals brings, so the crystal may be unstable against one.", "The hull is built from a list of measured and predicted phases of these elements, in the same method. Most of those were relaxed by a learned potential and then loosely by DFT, which in a few left the potential's cell as it was.", "In our tests the cohesive energies of 22 transition metals missed by 0.4 eV per atom on average, and a compound carries its elements' errors in proportion.", "The states at the Fermi level are averaged over about 0.1 eV.", "A label such as Mg1 counts that element's sites, in the structure's order.", "The formation energy is relative to hcp Mg, fcc Pd (ferromagnetic in r²SCAN, unlike the real metal; the moments lower that metal by about 10 meV per Pd atom) and hcp Zn.", "Our list of phases has no other structure of this formula, so none was compared."], "caution": "Some of these results are doubtful; see the notes after them.", "structure": {"cell": {"a": 4.489, "c": 12.043}, "sites": [["Mg", "2a", 0, 0, 0], ["Mg", "4e", 0, 0, 0.2529], ["Pd", "8g", 0, 0.5, 0.122], ["Zn", "2b", 0, 0, 0.5]], "relaxed_in": "r²SCAN", "before_relaxation": {"source": "a calculated one from the Alexandria database", "space_group": "I4/mmm", "cell": {"a": 4.447, "c": 12.641}, "sites": [["Mg", "2a", 0, 0, 0], ["Mg", "4e", 0, 0, 0.2518], ["Pd", "8g", 0, 0.5, 0.1222], ["Zn", "2b", 0, 0, 0.5]]}}, "values": {"formation_energy_eV_per_atom": -0.687, "energy_above_hull_meV_per_atom": 7, "cohesive_energy_eV_per_atom": 3.56, "band_gap_eV": 0.0, "states_at_fermi_level_per_eV_per_atom": 0.31, "unenhanced_sommerfeld_coefficient_mJ_per_K2_per_mol_of_atoms": 0.72, "density_g_per_cm3": 7.72, "volume_Å3_per_atom": 15.17, "magnetic_order": "none", "dimensions_of_bonding": 3, "is_polar": false, "nearest_neighbours_Å": {"Mg–Pd": 2.68, "Pd–Zn": 2.68}, "neighbours": {"Mg1": "8 Pd at 2.68 Å and 2 Mg at 3.05 Å", "Mg2": "8 Pd (4 at 2.70 and 4 at 2.74 Å), 1 Zn at 2.98 Å and 5 Mg (1 at 3.05 and 4 at 3.17 Å)", "Pd": "6 Mg (2 at 2.68, 2 at 2.70 and 2 at 2.74 Å), 2 Zn at 2.68 Å and 6 Pd (1 at 2.94, 1 at 3.08 and 4 at 3.17 Å)", "Zn": "8 Pd at 2.68 Å and 2 Mg at 2.98 Å"}, "lowest_mixture_of_other_formulas": [{"formula": "MgPd", "space_group": "Pm-3m", "share_of_atoms": 0.5, "formation_energy_eV_per_atom": -0.717, "structure_is_from": "the Materials Project"}, {"formula": "MgPd2Zn", "space_group": "P4/mmm", "share_of_atoms": 0.5, "formation_energy_eV_per_atom": -0.67, "structure_is_from": "OQMD"}], "energy_above_that_mixture_meV_per_atom": 7}, "notes_on_the_results": {"notes": ["In a separate calculation of its elastic constants at 0 K, a strain lowered the structure's energy, so it came out mechanically unstable. These values are for it undistorted.", "The relaxed crystal is itself among the listed phases, one from Alexandria.", "No lower state came from starting with parallel spins."]}, "run_times": {"relaxation_and_ground_state": ["The learned potential PET-MAD, first guess at the structure, which DFT may not use (8 atoms): 11 s on 4 vCPUs (AMD EPYC).", "r²SCAN single point, 5 runs (8 atoms): from 6 s (75 k-points, spin-polarised) to 16 s (800 k-points) on 4 vCPUs (AMD EPYC), summing to 50 s.", "r²SCAN relaxation (8 atoms, 288 k-points, 6 steps): 16 s on 4 vCPUs (AMD EPYC).", "r²SCAN relaxation (8 atoms, 800 k-points, 7 steps): 6 s on 16 vCPUs (AMD EPYC).", "r²SCAN single point with band energies (8 atoms, 400 k-points, bands at 172 k-points): 22 s on 4 vCPUs (AMD EPYC).", "Together these used 8.2 vCPU-minutes."]}}